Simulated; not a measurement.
{"property": "migration barrier of a dopant or an impurity", "host": "Ag", "host_structure": "fcc", "guest": "Co", "defect": "Co on a site of Ag, paired with a vacancy of Ag", "definition": "The highest point of the lowest path that was found on which the guest can travel without end in at least one direction, counted from the defect's lowest form (a form is a relaxed local minimum). As for diffusion in equilibrium, the path needn't pass through that form, though a guest that starts there has to get out of it first. Only paths on which the vacancy stays within 4.2 Å of the guest's site count, so the path has any way that the vacancy needs round the guest as well as their exchange. It leaves out the energy to form the vacancy.", "method": "Plane-wave PAW DFT in our DFT code, on the host's r²SCAN lattice, with the supercell fixed and all atoms free. Forms were relaxed from many starts and joined by climbing-image elastic bands, in r²SCAN at 420 eV, in 108 sites with 2×2×2 k-points. In all it took 7 relaxations and 9 bands in r²SCAN. r²SCAN's barrier is from single points on the deciding structures, at 520 eV with 4×4×4 k-points. The moments were free, from one start in which none was reversed. There is no zero-point, thermal, spin–orbit or added dispersion term.", "known_errors": "r²SCAN missed 10 measured activation energies of solutes in Cu and Al by 0.23 eV on average (at worst 0.56 too low). No other host was checked. The search can miss a lower form or path. A second one, with other random starts and twice the effort, moved 3 of 97 barriers by over 0.1 eV. VASP, on the same structures, came within 0.02 eV of 18 r²SCAN barriers of closed-shell defects in hosts with a gap, on average, and 0.11 at worst.", "migration_barrier_eV": {"r2SCAN": 0.68}, "r2SCAN_barrier_is_for_travel": "in all three dimensions", "highest_hop_in_which_the_guest_moves": {"top_over_the_lowest_form_eV": {"r2SCAN": 0.68}, "top_over_its_own_lower_end_in_r2SCAN_as_relaxed_eV": 0.6}, "diffusion_by_thermal_vacancies": {"about": "The activation energy is the formation energy, less the binding (positive if they attract), plus the migration barrier, all in r²SCAN.", "r2SCAN_vacancy_formation_eV": 0.86, "r2SCAN_binding_of_the_lowest_pair_eV": 0.0, "r2SCAN_activation_energy_eV": 1.54}, "directions": {"about": "These are r²SCAN's as relaxed, and those by extent count from form A. Directions and planes are in the conventional cell, and stand for their equivalents, which together may span more dimensions than one path does. All but the lowest had a lighter search, and so are upper bounds.", "r2SCAN_barriers_by_extent_of_travel_eV": {"in all three dimensions": 0.65}}, "path": {"about": "Structures and energies here are r²SCAN's as relaxed, before the final single points, and energies count from form A. A letter stands for all of a form's copies by symmetry, and a hop may be taken either way. Up to five of the lowest forms are listed, with those on the path. Other atoms than those named may lie well off their sites.", "forms": {"A": {"r2SCAN_energy_eV": 0.0, "is": "Co on a site of Ag, with a site of Ag empty 4.1 Å from its own. Nearest to the guest are 12 Ag at 2.85 to 2.87 Å."}, "B": {"r2SCAN_energy_eV": 0.06, "is": "Co on a site of Ag, with a site of Ag empty 2.9 Å from its own. Nearest to the guest are 11 Ag at 2.83 to 2.86 Å."}}, "hops": [{"hop": 1, "between": ["B", "B"], "largest_moves": "Co by 3.0 Å", "r2SCAN_energies_along_it_eV": [0.06, 0.19, 0.47, 0.65, 0.64, 0.47, 0.19, 0.06], "is_the_highest": true, "its_moments_or_occupations_change_on_the_way": true}, {"hop": 2, "between": ["B", "B"], "largest_moves": "Ag by 2.7 Å", "r2SCAN_energies_along_it_eV": [0.06, 0.15, 0.34, 0.51, 0.49, 0.34, 0.15, 0.06]}], "a_sequence_of_hops_that_repeats": [1, 2], "at_the_highest_saddle": "Nearest to the guest are 4 Ag at 2.60 Å and 4 Ag at 3.08 Å.", "r2SCAN_top_of_the_lowest_path_found_that_passes_through_A_as_relaxed_eV": 0.66}, "r2SCAN_as_relaxed_by_sites_in_the_supercell_eV": {"108": 0.65}, "structures": {"about": "The cells are the host's r²SCAN ones. The atoms are those within 4.5 Å of the guest, in Å from it, as r²SCAN relaxed them. The saddle needn't lie beside the lowest form.", "space_group": "Fm-3m (225)", "conventional_cell_ang": [[4.104, 0.0, 0.0], [0.0, 4.104, 0.0], [0.0, 0.0, 4.104]], "supercell_ang": [[0.0, -12.311, 0.0], [-12.311, 0.0, 0.0], [0.0, 0.0, -12.311]], "lowest_form": ["Co 0.00 0.00 0.00", "Ag -2.03 2.00 0.00", "Ag -2.03 0.00 2.00", "Ag 0.00 2.02 2.02", "Ag -2.03 0.00 -2.00", "Ag 0.00 2.02 -2.02", "Ag -2.03 -2.00 0.00", "Ag 0.00 -2.02 2.02", "Ag 0.00 -2.02 -2.02", "Ag 2.03 2.02 0.00", "Ag 2.03 0.00 -2.02", "Ag 2.03 0.00 2.02", "Ag 2.03 -2.02 0.00", "Ag 0.01 4.10 0.00", "Ag 0.01 0.00 4.11", "Ag 0.01 0.00 -4.11", "Ag 0.01 -4.11 0.00", "Ag 4.13 0.00 0.00"], "highest_saddle": ["Co 0.00 0.00 0.00", "Ag 1.03 1.03 2.16", "Ag 1.03 1.03 -2.16", "Ag -1.03 -1.03 2.16", "Ag -1.03 -1.03 -2.16", "Ag 0.93 2.94 0.00", "Ag 2.94 0.93 0.00", "Ag -0.93 -2.94 0.00", "Ag -2.94 -0.93 0.00", "Ag -1.03 3.04 2.05", "Ag -1.03 3.04 -2.05", "Ag 3.04 -1.03 -2.05", "Ag 3.04 -1.03 2.05", "Ag -3.04 1.03 2.05", "Ag -3.04 1.03 -2.05", "Ag 1.03 -3.04 2.05", "Ag 1.03 -3.04 -2.05", "Ag -3.04 3.04 0.00", "Ag 3.04 -3.04 0.00", "Ag -1.04 1.04 -4.15", "Ag -1.04 1.04 4.15", "Ag 1.04 -1.04 -4.15", "Ag 1.04 -1.04 4.15"]}, "warnings_in_any_run_including_those_set_aside": {"cutoff_below_recommended": "The cutoff of 420 eV is below the recommended 500 eV.", "neb_electronic_states": "The barrier may be based on energies from two different electronic states."}, "run_times": ["a stretch of the search, which is many r²SCAN relaxations and elastic bands, in our DFT code, 5 runs (107 atoms): 3,720 to 8,767 s each on 32 vCPUs (AMD EPYC, Intel Xeon).", "r²SCAN single point, at the higher cutoff and on the finer mesh, in our DFT code, 4 runs (107 atoms): 1,150 to 1,522 s each on 32 vCPUs (AMD EPYC).", "r²SCAN relaxation and single point of a cell without the pair, in our DFT code, 2 runs (107 to 108 atoms): 594 to 624 s each on 16 vCPUs (AMD EPYC).", "r²SCAN relaxation and single point of a cell without the pair, in our DFT code (108 atoms): 1,481 s on 32 vCPUs (AMD EPYC)."]}